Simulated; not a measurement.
{"film": "amorphous Ga–Zn oxide (Ga:Zn = 1:1)", "defect": "one added H", "method": "Plane-wave PAW DFT in VASP 6.6.1, with the potentials In_d, Ga_d_GW, Zn, O and H, at 450 eV, in a periodic amorphous cell of about 72 metal atoms, made self-consistent at the one k-point (¼, ¼, ¼). Each run begins with a rough one in PBEsol, which in a charged cell gives a BRMIX warning, as it starts from neutral atoms. Every run is a single point at a structure that r²SCAN relaxed in our DFT code, in a cell that a learned potential had quenched. A defect's structure is a minimum from a search about one site. It needn't be the lowest there, nor its charge the stable one. The cell has one defect for about 100 O, and a uniform background cancels any charge. Its O are matched to the perfect film's by the least movement, which also names any vacant site, and a distance from the defect is from the nearest of that site and its H. r²SCAN and LAK are meta-GGAs, and HSE06 is a screened hybrid. A hyperfine coupling, as ESR or ENDOR sees it, is between the cell's one unpaired electron and a nucleus, with the atoms at rest, scalar relativity and no spin–orbit coupling. It has an isotropic (Fermi contact) part and a dipolar one, and its principal values include both. The core's polarisation is included for O, and left out for the metals. The nuclear g-factors are 5.586 for ¹H, −0.758 for ¹⁷O, 1.231 for ¹¹⁵In, 1.344 for ⁶⁹Ga and 0.350 for ⁶⁷Zn, from PySCF's table. An atom's spin is that within its own sphere, so the atoms' spins add up to less than one, and H's small sphere holds only about 37% of a neutral H atom's. The spread is the share of the atoms over which the spin lies, by the participation ratio of their spins' sizes. The pattern's standard deviation is that in field of all the ESR lines together, resolved splittings included, from the couplings of all the cell's In, Ga and H, taken as those isotopes, over all directions, at a g of 2 and in a much greater field. It isn't one line's width, and where one nucleus gives most of it, ESR may see separate lines. In, Ga and Zn count as bonded to O within 2.65, 2.35 and 2.5 Å, and to H within 2.45, 2.2 and 2.25, and H to O within 1.3.", "film's_making": "The film is modelled by 8 cubic, periodic and stoichiometric cells of 162 atoms, with no surface and no hydrogen of their own. A wider search can still find lower ones. A sputtered or ALD film isn't made so, and its structure may differ.", "known_errors": "Such a form is almost never the stable one, and many sites have none. Of about 2,100, 99% lay over the mean of the two neighbouring charges in HSE06, and a neutral H atom by 1.7 to 3.2 eV. In eight small radicals in r²SCAN, each element's largest principal values were on average within 3% of those of PySCF with all electrons. In another, whose spin lies in a p orbital of O, r²SCAN's isotropic part there was 50% too large, and HSE06's 4%. At a Zn with spin in its d shell, the core's term that is left out can exceed the isotropic coupling. In six defects' cells in r²SCAN, four k-points moved the largest isotropic coupling by at most 3%, though in three the gap closed, so a larger cell, which wasn't tried, might not hold the electron so. LAK's and HSE06's values are at r²SCAN's structure, and would differ at their own. No second code has repeated a film.", "lab_check": "Against the largest principal values at ten nuclei, of interstitial Zn in ZnSe, H in CaF₂, muonium in MgO and the radicals ZnH, GaO and InO, HSE06's median miss was 5%, with eight within 30%, which passes our bars of 15% and three quarters. r²SCAN's was 5%, and LAK's 6%. But the only Ga and In among them, in GaO and InO, were 46 and 68% too small in HSE06, 30 and 44% in r²SCAN, and 10 and 12% in LAK. We found no measured coupling of a vacancy, or in a film.", "series": "Hyperfine couplings: added H atoms in amorphous Ga–Zn oxide (Ga:Zn = 1:1)", "cell": {"name": "cell 3, site 89", "atoms_with_no_defect": "Ga36 Zn36 O90", "side_Å": 12.71, "film's_density_g/cm³": 5.17}, "charge": "0", "hydrogen_is": "H on metal", "about_this_form": ["This form is a minimum in r²SCAN, but not in HSE06. Relaxing it in HSE06 in our DFT code led to another structure, with a move of 0.8 Å and a formation energy about 0.1 eV lower. All values here, HSE06's included, are at r²SCAN's structure."], "electrons": "one fewer than O²⁻, OH⁻, H⁻ and H₂ need, as with a neutral H atom or a hole on O", "energy_over_the_mean_of_the_two_neighbouring_charges'_forms_(at_−1,_the_one_that_was_searched_as_H⁻_on_metal)_in_HSE06_in_dft,_which_is_positive_if_this_form_is_never_the_stable_one_eV": 2.27, "spin's_spread": {"r²SCAN": 0.056, "LAK": 0.056, "HSE06": 0.042}, "atom_with_the_most_spin_in_its_sphere": {"r²SCAN": "H 162", "LAK": "H 162", "HSE06": "H 162"}, "nuclei,_which_are_any_H_and_the_atoms_with_the_most_spin_or_contact_density": [{"nucleus": "¹H of atom 162", "neighbours_(and_how_many_O_each_metal_has)": "Zn at 1.79 Å (4 O), Zn at 1.90 Å (3 O), Zn at 2.21 Å (4 O); nearest O at 2.42 and 2.47 Å", "spin_in_s,_p_and_d": {"r²SCAN": "0.185 0.000 0.000", "LAK": "0.183 0.000 0.000", "HSE06": "0.226 0.000 0.000"}, "isotropic_coupling_MHz": {"HSE06": 858}, "principal_values_MHz": {"HSE06": [855, 857, 861]}}, {"nucleus": "¹⁷O of atom 154", "neighbours_(and_how_many_O_each_metal_has)": "Zn at 1.89 Å (3 O), Zn at 1.95 Å (4 O), Zn at 1.96 Å (4 O), Zn at 2.06 Å (4 O)", "from_the_defect_Å": 2.47, "in_the_perfect_film": "Zn at 1.89 Å (4 O), Zn at 1.91 Å (4 O), Zn at 2.01 Å (4 O), Zn at 2.03 Å (4 O)", "moved_from_there_Å": 0.06, "spin_in_s,_p_and_d": {"r²SCAN": "0.003 0.117 0.000", "LAK": "0.003 0.122 0.000", "HSE06": "0.004 0.123 0.000"}, "isotropic_coupling_MHz": {"HSE06": -20.5}, "principal_values_MHz": {"HSE06": [2.9, 3.3, -67.6]}}, {"nucleus": "¹⁷O of atom 73", "neighbours_(and_how_many_O_each_metal_has)": "Ga at 1.82 Å (4 O), Zn at 1.92 Å (4 O), Zn at 1.97 Å (4 O)", "from_the_defect_Å": 2.42, "in_the_perfect_film": "Ga at 1.81 Å (4 O), Zn at 1.89 Å (4 O), Zn at 1.97 Å (4 O)", "moved_from_there_Å": 0.24, "spin_in_s,_p_and_d": {"r²SCAN": "0.005 0.096 0.000", "LAK": "0.005 0.100 0.000", "HSE06": "0.006 0.096 0.000"}, "isotropic_coupling_MHz": {"HSE06": -41.8}, "principal_values_MHz": {"HSE06": [-23.0, -23.4, -78.9]}}, {"nucleus": "⁶⁷Zn of atom 36", "neighbours": "O at 1.92, 1.98, 1.99 and 2.05 Å; H at 1.79 Å; nearest metal Ga at 2.96 Å", "from_the_defect_Å": 1.79, "in_the_perfect_film": "O at 1.89, 1.97, 1.97 and 2.01 Å; nearest metal Zn at 2.99 Å", "moved_from_there_Å": 0.13, "spin_in_s,_p_and_d": {"r²SCAN": "-0.009 -0.001 0.083", "LAK": "-0.010 -0.003 0.089", "HSE06": "-0.009 0.001 0.072"}, "isotropic_coupling_MHz": {"HSE06": -43.5}, "principal_values_MHz": {"HSE06": [-26.5, -44.9, -58.9]}}, {"nucleus": "⁶⁷Zn of atom 60", "neighbours": "O at 1.87, 1.89 and 2.02 Å; H at 1.90 Å; nearest metal Zn at 2.74 Å", "from_the_defect_Å": 1.9, "in_the_perfect_film": "O at 1.91, 1.92, 1.96 and 2.31 Å; nearest metal Zn at 2.63 Å", "moved_from_there_Å": 1.15, "spin_in_s,_p_and_d": {"r²SCAN": "-0.009 0.007 0.043", "LAK": "-0.009 0.006 0.044", "HSE06": "-0.010 0.008 0.039"}, "isotropic_coupling_MHz": {"HSE06": -48.1}, "principal_values_MHz": {"HSE06": [-37.3, -48.1, -58.8]}}, {"nucleus": "⁶⁷Zn of atom 42", "neighbours": "O at 1.93, 1.95, 1.98 and 2.11 Å; H at 2.21 Å; nearest metal Ga at 2.98 Å", "from_the_defect_Å": 2.21, "in_the_perfect_film": "O at 1.89, 1.93, 1.96 and 2.14 Å; nearest metal Ga at 2.97 Å", "moved_from_there_Å": 0.06, "spin_in_s,_p_and_d": {"r²SCAN": "-0.004 -0.003 0.015", "LAK": "-0.004 -0.003 0.015", "HSE06": "-0.005 -0.004 0.012"}, "isotropic_coupling_MHz": {"HSE06": -19.3}, "principal_values_MHz": {"HSE06": [-16.6, -20.0, -21.3]}}, {"nucleus": "⁶⁷Zn of atom 65", "neighbours": "O at 1.94, 1.97, 1.97 and 2.04 Å; nearest metal Zn at 2.97 Å", "from_the_defect_Å": 2.79, "in_the_perfect_film": "O at 1.96, 1.97, 1.98 and 2.03 Å; nearest metal Zn at 2.92 Å", "moved_from_there_Å": 0.17, "spin_in_s,_p_and_d": {"r²SCAN": "-0.001 -0.001 0.002", "LAK": "-0.002 -0.001 0.003", "HSE06": "-0.001 -0.001 0.000"}, "isotropic_coupling_MHz": {"HSE06": -5.5}, "principal_values_MHz": {"HSE06": [-5.2, -5.5, -5.8]}}], "ESR_pattern's_standard_deviation_mT": {"whole": {"r²SCAN": 12.9, "LAK": 12.6, "HSE06": 15.3}, "without_the_nucleus_that_adds_most": {"r²SCAN": 0.9, "LAK": 0.8, "HSE06": 1.0}}, "run_times": ["r²SCAN single point with spin, and hyperfine couplings, in VASP (163 atoms): 1,172 s on 16 vCPUs (AMD EPYC).", "LAK single point with spin, and hyperfine couplings, in VASP (163 atoms): 2,429 s on 16 vCPUs (AMD EPYC).", "HSE06 single point with spin, and hyperfine couplings, in VASP (163 atoms): 3,565 s on 32 vCPUs (Intel Xeon)."]}